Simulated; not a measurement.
{"formula": "KSrLaBr6", "space_group": "P-31c", "property": "relaxed structure and formation energy", "method": {"name": "r²SCAN+rVV10", "program": "dft"}, "notes": ["A learned potential took the relaxation's first steps, and DFT finished it. No distortion of lower symmetry was looked for, except any that an order of spins or orbitals brings, so the crystal may be unstable against one.", "The hull is built from a list of measured and predicted phases of these elements, in the same method. Most of those were relaxed by a learned potential and then loosely by DFT, which in a few left the potential's cell as it was.", "Our list of phases has no other structure of this formula, so none was compared.", "The gap of a halide in r²SCAN+rVV10 is typically 25 to 35% too narrow, by our tests."], "structure": {"cell": {"a": 7.766, "c": 13.324}, "sites": [["K", "2b", 0, 0, 0], ["Sr", "2c", "1/3", "2/3", 0.25], ["La", "2d", "2/3", "1/3", 0.25], ["Br", "12i", 0.009, 0.3644, 0.626]], "relaxed_in": "r²SCAN+rVV10", "before_relaxation": {"source": "a calculated one from the Alexandria database", "space_group": "P-31c", "cell": {"a": 7.87, "c": 14.102}, "sites": [["K", "2b", 0, 0, 0], ["Sr", "2c", "1/3", "2/3", 0.25], ["La", "2d", "2/3", "1/3", 0.25], ["Br", "12i", 0.0109, 0.3677, 0.6322]]}}, "values": {"formation_energy_eV_per_atom": -2.213, "energy_above_hull_meV_per_atom": 74, "cohesive_energy_eV_per_atom": 3.99, "band_gap_eV": 4.45, "gap_is_direct": false, "least_direct_gap_eV": 4.46, "density_g_per_cm3": 3.56, "volume_Å3_per_atom": 38.66, "magnetic_order": "none", "dimensions_of_bonding": 3, "is_polar": false, "nearest_neighbours_Å": {"La–Br": 2.94, "Sr–Br": 3.04, "K–Br": 3.26}, "neighbours": {"K": "6 Br at 3.26 Å [KBr₆ octahedron, angles 84 to 96°]", "Sr": "6 Br at 3.04 Å [SrBr₆ octahedron, angles 81 to 93°]", "La": "6 Br at 2.94 Å [LaBr₆ octahedron, angles 84 to 93°]", "Br": "1 La at 2.94 Å, 1 Sr at 3.04 Å and 1 K at 3.26 Å"}, "lowest_mixture_of_other_formulas": [{"formula": "KSr2Br5", "space_group": "P2_1/c", "share_of_atoms": 0.444, "formation_energy_eV_per_atom": -2.334, "structure_is_from": "the Materials Project"}, {"formula": "LaBr3", "space_group": "P6_3/m", "share_of_atoms": 0.333, "formation_energy_eV_per_atom": -2.301, "structure_is_from": "the Materials Project"}, {"formula": "K2LaBr5", "space_group": "Pnma", "share_of_atoms": 0.222, "formation_energy_eV_per_atom": -2.177, "structure_is_from": "the Materials Project"}], "energy_above_that_mixture_meV_per_atom": 74}, "notes_on_the_results": {"notes": ["Through its 6 Br, Sr shares edges with 3 La. Through its 6 Br, La shares edges with 3 Sr. That count leaves out K.", "The formation energy is relative to bcc K, fcc Sr (ferromagnetic in r²SCAN+rVV10, unlike the real metal; the moments lower that metal by about 8 meV per Sr atom), double hcp La and solid Br₂.", "No moments survive from a start with parallel spins.", "The band gap is indirect, from Γ to L. The least direct gap lies at Γ."], "on_the_method": {"known_error": "On compounds with a large volume per atom in our tests, it missed measured formation enthalpies by 0.06 eV per atom and volumes by 1.7% on average. Its competing phases and elements may have used any of our builds. Put on one zero, their energies agreed within 0.13 meV per atom in nine of ten, but about one magnetic run in fifty ended in another state."}}, "run_times": {"relaxation_and_ground_state": ["The learned potential PET-MAD, first guess at the structure, which DFT may not use (18 atoms): 17 s on 4 vCPUs (AMD EPYC).", "r²SCAN+rVV10 single point (18 atoms, 18 k-points, spin-polarised): 31 s on 4 vCPUs (Intel Xeon).", "r²SCAN+rVV10 relaxation, 2 runs (18 atoms): 10 s (75 k-points, 2 steps) and 15 s (18 k-points, 7 steps) on 16 vCPUs.", "r²SCAN+rVV10 single point with band energies, 2 runs (18 atoms, 18 k-points): 10 s (bands at 33 k-points) and 14 s (bands at 19 k-points) on 16 vCPUs.", "Together these used 16 vCPU-minutes."]}}